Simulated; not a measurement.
{"material": "amorphous Hf₂Sc₂O₇ on GaP", "family": "amorphous insulators on silicon, germanium and other cubic channels", "design": {"channel": "GaP", "host": "Hf", "guest": "Sc", "share": 0.5, "nitrogen": 0}, "what": "one periodic stack of amorphous Hf₂Sc₂O₇ and GaP(001), with two interfaces", "formula": "Ga48Hf22Sc22O89P40", "method": "A stack is periodic, with two abrupt interfaces on GaP(001), and has no native oxide, interlayer, hydrogen or fixed charge. Both of the channel's faces end in Ga. The insulator has just enough extra anions to take the electrons of the faces' cut bonds. The insulator was melted and quenched between the faces by the learned potential PET-MAD, with every mass set to 25 u, under restraints that keep the channel whole, its back bonds free of anions, the anions apart and the film unpolarised. Then r²SCAN relaxed it for up to about eight steps at one k-point, with the channel's inner planes held, and lined up the two sides by the potentials at their atoms. The insulator's edges are medians over 6 cells of the glass alone, which PET-MAD quenched and r²SCAN relaxed. They are from PBE0 with 1/ε∞ of exact exchange, in one snapshot of PET-MAD's zero-point and 300 K vibrations. The channel's edges are HSE06's at r²SCAN's lattice, with the valence edge raised as spin–orbit coupling raises r²SCAN's. The code is our DFT code, but for the channel's lattice and spin–orbit shift and the glass's ε∞, which are VASP's.", "check_against_measurements": {"summary": "This method failed its check, against internal photoemission from one group on 12 channels and photoemission from seven groups on silicon. Between channels, a change in the insulator's conduction edge over the channel's valence edge was 0.68 eV off (root mean square), where 0.5 was allowed and predicting no change gives 0.70. A change of insulator was 0.69 eV off for electrons, against 0.64, and 0.87 for holes, against 0.92. Without silica, both were about twice as far off as predicting no change. Against internal photoemission, the conduction edges of insulators other than silica lay 0.5 eV too low on silicon, on average, and 0.5 eV too high on germanium. Barriers for holes were 0.7 eV too high on average, and Al₂O₃'s and HfO₂'s on silicon 0.9 to 2.3 eV too high. Nine of the alloy channels weren't compared, SiGe among them. The channel's gap, which the barrier for electrons subtracts, is unchecked, as are the density, the permittivity and the bonds.", "properties": {}}, "caveats": ["The potential feels no long-range field, and it sets where the ions near the interface end up, and so the interface's dipole. Melting eight pairs again in r²SCAN moved their mean barriers by up to 0.7 eV, and the standard errors leave that out.", "A stack has a gap if r²SCAN gives it over 0.3 eV at its one k-point. The others are averaged in, and the mean is unsound if they are the majority.", "By our own rule, a cell is partly crystallised if its cations' strongest Bragg peak is over half a perfect crystal's. Glassy ones have 0.15 to 0.4 of it, and some lie between.", "The hybrid's gaps of these glasses can miss those of real films by about 2 eV either way. Silica's is 9.9 eV against a measured 8.9 (Afanas'ev and Stesmans, 2000)."], "this_stack": {"electron_barrier_ev": 1.342, "hole_barrier_ev": 2.499, "r2scan_gap_at_one_k_point_ev": 2.351}, "mean_of_all_stacks": {"electron_barrier_ev": 1.483, "hole_barrier_ev": 2.359, "percent_with_a_gap": 100.0}, "partly_crystallised": false, "strongest_bragg_peak_of_the_cations": 0.461, "mean_atom_of_the_channel_faces": {"bonds_to_insulator_anions": 2.0, "bonds_to_insulator_cations": 0.0, "bonds_along_the_face": 0.0, "share_with_under_four_bonds": 0.0}, "largest_force_left_ev_angstrom": 0.101, "quench_ps": 13.8, "structure_from_learned_potential": {"lattice_angstrom": [[10.9, 0.0, 0.0], [0.0, 10.9, 0.0], [0.0, 0.0, 29.495]], "sites_fractional": [["Ga", 0.9808, 0.9953, 0.475], ["Ga", 0.2839, 0.2594, 0.4673], ["Ga", 0.0328, 0.5317, 0.4587], ["Ga", 0.2561, 0.7563, 0.4497], ["Ga", 0.4785, 0.9543, 0.4682], ["Ga", 0.7204, 0.2333, 0.4649], ["Ga", 0.504, 0.4984, 0.4554], ["Ga", 0.7972, 0.759, 0.465], ["P", 0.1308, 0.367, 0.4224], ["P", 0.3832, 0.1131, 0.4206], ["P", 0.121, 0.8933, 0.4167], ["P", 0.3832, 0.6256, 0.4108], ["P", 0.6317, 0.3733, 0.4125], ["P", 0.8659, 0.1178, 0.4223], ["P", 0.637, 0.8675, 0.422], ["P", 0.8863, 0.6265, 0.4122], ["Ga", 0.9962, 0.2467, 0.374], ["Ga", 0.2526, 0.0051, 0.3704], ["Ga", 0.0073, 0.7602, 0.3689], ["Ga", 0.2496, 0.4948, 0.3703], ["Ga", 0.4996, 0.2464, 0.3706], ["Ga", 0.7484, 0.998, 0.3716], ["Ga", 0.5096, 0.7545, 0.3694], ["Ga", 0.7539, 0.5013, 0.3684], ["P", 0.125, 0.125, 0.3234], ["P", 0.375, 0.375, 0.3234], ["P", 0.125, 0.625, 0.3234], ["P", 0.375, 0.875, 0.3234], ["P", 0.625, 0.125, 0.3234], ["P", 0.875, 0.375, 0.3234], ["P", 0.625, 0.625, 0.3234], ["P", 0.875, 0.875, 0.3234], ["Ga", 0.0, 0.0, 0.2772], ["Ga", 0.25, 0.25, 0.2772], ["Ga", 0.0, 0.5, 0.2772], ["Ga", 0.25, 0.75, 0.2772], ["Ga", 0.5, 0.0, 0.2772], ["Ga", 0.75, 0.25, 0.2772], ["Ga", 0.5, 0.5, 0.2772], ["Ga", 0.75, 0.75, 0.2772], ["P", 0.125, 0.375, 0.231], ["P", 0.375, 0.125, 0.231], ["P", 0.125, 0.875, 0.231], ["P", 0.375, 0.625, 0.231], ["P", 0.625, 0.375, 0.231], ["P", 0.875, 0.125, 0.231], ["P", 0.625, 0.875, 0.231], ["P", 0.875, 0.625, 0.231], ["Ga", 0.0, 0.25, 0.1848], ["Ga", 0.25, 0.0, 0.1848], ["Ga", 0.0, 0.75, 0.1848], ["Ga", 0.25, 0.5, 0.1848], ["Ga", 0.5, 0.25, 0.1848], ["Ga", 0.75, 0.0, 0.1848], ["Ga", 0.5, 0.75, 0.1848], ["Ga", 0.75, 0.5, 0.1848], ["P", 0.125, 0.125, 0.1386], ["P", 0.375, 0.375, 0.1386], ["P", 0.125, 0.625, 0.1386], ["P", 0.375, 0.875, 0.1386], ["P", 0.625, 0.125, 0.1386], ["P", 0.875, 0.375, 0.1386], ["P", 0.625, 0.625, 0.1386], ["P", 0.875, 0.875, 0.1386], ["Ga", 0.0011, 0.0044, 0.0907], ["Ga", 0.2458, 0.2498, 0.0912], ["Ga", 0.0001, 0.5007, 0.0905], ["Ga", 0.2442, 0.754, 0.0921], ["Ga", 0.5001, 0.0018, 0.091], ["Ga", 0.7476, 0.2531, 0.0913], ["Ga", 0.4994, 0.5047, 0.0928], ["Ga", 0.7487, 0.7491, 0.0917], ["P", 0.1166, 0.3676, 0.0444], ["P", 0.3763, 0.1327, 0.0427], ["P", 0.1259, 0.8803, 0.041], ["P", 0.3699, 0.6281, 0.0487], ["P", 0.6239, 0.3858, 0.044], ["P", 0.8779, 0.1341, 0.0455], ["P", 0.6208, 0.8693, 0.0456], ["P", 0.8759, 0.6309, 0.0427], ["Ga", 0.9819, 0.2634, 0.9907], ["Ga", 0.2742, 0.9886, 0.9966], ["Ga", 0.9761, 0.7777, 0.996], ["Ga", 0.2474, 0.4977, 0.0053], ["Ga", 0.4735, 0.2899, 0.9997], ["Ga", 0.7528, 1.0, 0.0064], ["Ga", 0.4799, 0.7545, 0.9994], ["Ga", 0.7656, 0.4923, 0.9967], ["O", 0.3181, 0.7634, 0.7839], ["O", 0.1789, 0.85, 0.5615], ["O", 0.7027, 0.4418, 0.678], ["O", 0.0829, 0.0909, 0.7041], ["O", 0.2809, 0.0016, 0.8478], ["O", 0.5757, 0.7502, 0.5924], ["Sc", 0.3943, 0.8233, 0.5589], ["O", 0.276, 0.2642, 0.8745], ["O", 0.2423, 0.0242, 0.9365], ["O", 0.7199, 0.5279, 0.8494], ["Hf", 0.3347, 0.3551, 0.7364], ["O", 0.1035, 0.9763, 0.7802], ["O", 0.6788, 0.0866, 0.9622], ["O", 0.3948, 0.385, 0.4771], ["Hf", 0.8593, 0.8778, 0.9044], ["Sc", 0.3042, 0.2323, 0.5922], ["Sc", 0.0778, 0.502, 0.7296], ["O", 0.4754, 0.7862, 0.8617], ["Sc", 0.6215, 0.9096, 0.8374], ["O", 0.7538, 0.5918, 0.5954], ["O", 0.9866, 0.7475, 0.9339], ["O", 0.8607, 0.8996, 0.9739], ["Hf", 0.6224, 0.0744, 0.5629], ["O", 0.9503, 0.1217, 0.6177], ["O", 0.0478, 0.2109, 0.8349], ["Hf", 0.5807, 0.3133, 0.6425], ["O", 0.6818, 0.7717, 0.7938], ["Hf", 0.1119, 0.6304, 0.9069], ["O", 0.1301, 0.6836, 0.8347], ["O", 0.1812, 0.3514, 0.6246], ["O", 0.0108, 0.9577, 0.8727], ["O", 0.5817, 0.5043, 0.513], ["Hf", 0.0335, 0.8302, 0.8221], ["O", 0.075, 0.8916, 0.6496], ["O", 0.8725, 0.9586, 0.6985], ["O", 0.7621, 0.025, 0.8712], ["O", 0.1278, 0.599, 0.5892], ["O", 0.6216, 0.9857, 0.7022], ["O", 0.9252, 0.8097, 0.7658], ["O", 0.0422, 0.1956, 0.9396], ["O", 0.6802, 0.2171, 0.6973], ["Hf", 0.6375, 0.1587, 0.9057], ["Sc", 0.569, 0.8499, 0.6554], ["O", 0.7807, 0.0691, 0.5322], ["O", 0.1035, 0.7164, 0.7164], ["Sc", 0.8355, 0.4311, 0.9005], ["O", 0.9857, 0.5595, 0.6688], ["O", 0.1964, 0.0929, 0.6182], ["Hf", 0.7885, 0.4896, 0.5357], ["Hf", 0.0388, 0.9072, 0.7182], ["O", 0.48, 0.2708, 0.7728], ["O", 0.3987, 0.8849, 0.9718], ["O", 0.5225, 0.9493, 0.5293], ["O", 0.2557, 0.7207, 0.6477], ["Sc", 0.5916, 0.5908, 0.7055], ["Sc", 0.3979, 0.1597, 0.8311], ["O", 0.7418, 0.6882, 0.5172], ["O", 0.7024, 0.2787, 0.7883], ["O", 0.9355, 0.8368, 0.4956], ["O", 0.6901, 0.8073, 0.8955], ["Sc", 0.2636, 0.9277, 0.6476], ["Sc", 0.1368, 0.3869, 0.8466], ["Hf", 0.8038, 0.3607, 0.7354], ["Hf", 0.0671, 0.705, 0.6423], ["Hf", 0.3006, 0.703, 0.7185], ["Hf", 0.2846, 0.5233, 0.6213], ["O", 0.1504, 0.5864, 0.9685], ["O", 0.4892, 0.1944, 0.5927], ["Hf", 0.0632, 0.7123, 0.538], ["O", 0.3623, 0.8362, 0.4879], ["O", 0.4928, 0.5231, 0.6466], ["O", 0.4795, 0.5277, 0.8603], ["O", 0.1502, 0.6502, 0.4811], ["O", 0.7263, 0.5472, 0.9381], ["Hf", 0.6072, 0.645, 0.8968], ["O", 0.3538, 0.398, 0.9712], ["O", 0.517, 0.2915, 0.8575], ["O", 0.6873, 0.5117, 0.7611], ["O", 0.1423, 0.3129, 0.7171], ["O", 0.7011, 0.737, 0.6906], ["Hf", 0.0942, 0.1764, 0.7659], ["Hf", 0.0692, 0.2303, 0.6577], ["Hf", 0.3648, 0.9085, 0.9017], ["O", 0.92, 0.4919, 0.7632], ["O", 0.1921, 0.4351, 0.7855], ["O", 0.9544, 0.5589, 0.5146], ["Sc", 0.4913, 0.3266, 0.5327], ["O", 0.7266, 0.0299, 0.7855], ["Sc", 0.7748, 0.0736, 0.6577], ["O", 0.9471, 0.77, 0.59], ["O", 0.2767, 0.1748, 0.7751], ["O", 0.0237, 0.0826, 0.5268], ["O", 0.266, 0.903, 0.7137], ["Sc", 0.8522, 0.4698, 0.6377], ["O", 0.5075, 0.6572, 0.9504], ["O", 0.7178, 0.1941, 0.6096], ["O", 0.8136, 0.3263, 0.504], ["O", 0.3007, 0.2154, 0.5271], ["O", 0.9122, 0.2201, 0.7624], ["O", 0.2532, 0.5059, 0.8823], ["Sc", 0.0621, 0.9934, 0.5843], ["O", 0.8924, 0.3878, 0.581], ["Sc", 0.7585, 0.7744, 0.5772], ["O", 0.4482, 0.5003, 0.7591], ["Sc", 0.306, 0.9504, 0.7797], ["O", 0.5085, 0.0393, 0.8798], ["Hf", 0.6019, 0.1259, 0.7512], ["O", 0.3835, 0.4113, 0.5816], ["O", 0.6293, 0.3982, 0.5822], ["Sc", 0.8045, 0.6329, 0.801], ["Sc", 0.876, 0.2054, 0.5585], ["O", 0.0039, 0.4851, 0.8811], ["O", 0.3729, 0.6412, 0.571], ["O", 0.8704, 0.379, 0.9684], ["O", 0.7763, 0.2666, 0.8785], ["Hf", 0.5709, 0.4227, 0.806], ["Hf", 0.3956, 0.3855, 0.9021], ["O", 0.4213, 0.9224, 0.6181], ["Sc", 0.3302, 0.6646, 0.8434], ["O", 0.468, 0.7351, 0.6979], ["Hf", 0.542, 0.5699, 0.5829], ["O", 0.8891, 0.7519, 0.8513], ["O", 0.4212, 0.2946, 0.6802], ["O", 0.479, 0.0187, 0.788], ["O", 0.5908, 0.1913, 0.504], ["O", 0.9182, 0.3237, 0.6786], ["O", 0.2627, 0.5202, 0.6966], ["O", 0.5251, 0.2784, 0.9404], ["Sc", 0.1254, 0.1088, 0.8924], ["O", 0.2593, 0.7582, 0.8984], ["Sc", 0.7489, 0.866, 0.7384], ["Sc", 0.8348, 0.1655, 0.8238], ["O", 0.7015, 0.9464, 0.6121]]}, "structure_after_r2scan": {"lattice_angstrom": [[10.9, 0.0, 0.0], [0.0, 10.9, 0.0], [0.0, 0.0, 29.495]], "sites_fractional": [["Ga", 0.979, 0.9962, 0.4747], ["Ga", 0.2823, 0.2618, 0.4658], ["Ga", 0.0299, 0.5318, 0.4595], ["Ga", 0.2519, 0.7563, 0.4501], ["Ga", 0.4749, 0.9534, 0.4685], ["Ga", 0.7158, 0.2348, 0.4649], ["Ga", 0.5013, 0.5005, 0.455], ["Ga", 0.7936, 0.7609, 0.4655], ["P", 0.1285, 0.3687, 0.4221], ["P", 0.3822, 0.1132, 0.4204], ["P", 0.1186, 0.8945, 0.4168], ["P", 0.3802, 0.6274, 0.4108], ["P", 0.6296, 0.3751, 0.4124], ["P", 0.8632, 0.119, 0.4226], ["P", 0.6345, 0.8684, 0.4223], ["P", 0.8839, 0.6269, 0.4129], ["Ga", 0.9952, 0.2467, 0.3738], ["Ga", 0.2521, 0.0045, 0.3702], ["Ga", 0.0056, 0.7591, 0.3691], ["Ga", 0.2484, 0.4949, 0.3701], ["Ga", 0.4989, 0.2461, 0.3705], ["Ga", 0.7476, 0.9977, 0.3715], ["Ga", 0.5089, 0.7545, 0.3693], ["Ga", 0.7539, 0.5014, 0.3683], ["P", 0.125, 0.125, 0.3234], ["P", 0.375, 0.375, 0.3234], ["P", 0.125, 0.625, 0.3234], ["P", 0.375, 0.875, 0.3234], ["P", 0.625, 0.125, 0.3234], ["P", 0.875, 0.375, 0.3234], ["P", 0.625, 0.625, 0.3234], ["P", 0.875, 0.875, 0.3234], ["Ga", 0.0, 0.0, 0.2772], ["Ga", 0.25, 0.25, 0.2772], ["Ga", 0.0, 0.5, 0.2772], ["Ga", 0.25, 0.75, 0.2772], ["Ga", 0.5, 0.0, 0.2772], ["Ga", 0.75, 0.25, 0.2772], ["Ga", 0.5, 0.5, 0.2772], ["Ga", 0.75, 0.75, 0.2772], ["P", 0.125, 0.375, 0.231], ["P", 0.375, 0.125, 0.231], ["P", 0.125, 0.875, 0.231], ["P", 0.375, 0.625, 0.231], ["P", 0.625, 0.375, 0.231], ["P", 0.875, 0.125, 0.231], ["P", 0.625, 0.875, 0.231], ["P", 0.875, 0.625, 0.231], ["Ga", 0.0, 0.25, 0.1848], ["Ga", 0.25, 0.0, 0.1848], ["Ga", 0.0, 0.75, 0.1848], ["Ga", 0.25, 0.5, 0.1848], ["Ga", 0.5, 0.25, 0.1848], ["Ga", 0.75, 0.0, 0.1848], ["Ga", 0.5, 0.75, 0.1848], ["Ga", 0.75, 0.5, 0.1848], ["P", 0.125, 0.125, 0.1386], ["P", 0.375, 0.375, 0.1386], ["P", 0.125, 0.625, 0.1386], ["P", 0.375, 0.875, 0.1386], ["P", 0.625, 0.125, 0.1386], ["P", 0.875, 0.375, 0.1386], ["P", 0.625, 0.625, 0.1386], ["P", 0.875, 0.875, 0.1386], ["Ga", 0.0014, 0.0027, 0.0907], ["Ga", 0.2455, 0.2494, 0.0914], ["Ga", 0.9999, 0.4999, 0.0906], ["Ga", 0.2436, 0.7532, 0.0923], ["Ga", 0.4995, 0.0016, 0.0912], ["Ga", 0.7486, 0.2515, 0.0911], ["Ga", 0.4995, 0.5033, 0.093], ["Ga", 0.7493, 0.7483, 0.0921], ["P", 0.1148, 0.3655, 0.0444], ["P", 0.3732, 0.1291, 0.0431], ["P", 0.1228, 0.8756, 0.0411], ["P", 0.3683, 0.6256, 0.0493], ["P", 0.6221, 0.3818, 0.0443], ["P", 0.8791, 0.1317, 0.0452], ["P", 0.6209, 0.8688, 0.0463], ["P", 0.874, 0.628, 0.0429], ["Ga", 0.9814, 0.2608, 0.9898], ["Ga", 0.2711, 0.9832, 0.9973], ["Ga", 0.973, 0.7725, 0.9953], ["Ga", 0.246, 0.4958, 0.0055], ["Ga", 0.4712, 0.2845, 0.0004], ["Ga", 0.7542, 0.9961, 0.0064], ["Ga", 0.4793, 0.7544, 0.0016], ["Ga", 0.7632, 0.4884, 0.9974], ["O", 0.3071, 0.7606, 0.7835], ["O", 0.1724, 0.8516, 0.5617], ["O", 0.7019, 0.4392, 0.6764], ["O", 0.0725, 0.0962, 0.7064], ["O", 0.2758, 0.991, 0.8497], ["O", 0.5672, 0.7498, 0.5929], ["Sc", 0.3859, 0.8241, 0.559], ["O", 0.2659, 0.2463, 0.8763], ["O", 0.2337, 0.0091, 0.9372], ["O", 0.71, 0.5189, 0.8488], ["Hf", 0.3307, 0.3459, 0.7386], ["O", 0.0989, 0.9696, 0.7813], ["O", 0.6765, 0.0846, 0.9637], ["O", 0.3923, 0.3872, 0.4766], ["Hf", 0.8541, 0.8655, 0.9033], ["Sc", 0.2961, 0.2379, 0.5903], ["Sc", 0.0561, 0.4721, 0.7226], ["O", 0.4694, 0.7736, 0.861], ["Sc", 0.6133, 0.8997, 0.8372], ["O", 0.749, 0.5922, 0.5958], ["O", 0.9785, 0.7344, 0.9337], ["O", 0.8588, 0.8947, 0.9727], ["Hf", 0.6137, 0.0753, 0.5634], ["O", 0.9409, 0.1231, 0.6188], ["O", 0.033, 0.192, 0.8373], ["Hf", 0.5782, 0.3136, 0.6421], ["O", 0.674, 0.7651, 0.7918], ["Hf", 0.1065, 0.62, 0.9061], ["O", 0.1258, 0.6714, 0.8338], ["O", 0.1735, 0.3554, 0.6237], ["O", 0.0067, 0.9416, 0.8725], ["O", 0.5783, 0.5068, 0.5129], ["Hf", 0.0294, 0.8195, 0.8207], ["O", 0.0715, 0.9012, 0.6494], ["O", 0.8634, 0.9574, 0.6974], ["O", 0.7563, 0.0157, 0.8714], ["O", 0.1196, 0.6027, 0.5893], ["O", 0.6132, 0.9838, 0.7022], ["O", 0.9165, 0.8111, 0.7653], ["O", 0.0426, 0.196, 0.9381], ["O", 0.6806, 0.2149, 0.6985], ["Hf", 0.6321, 0.1473, 0.9065], ["Sc", 0.5576, 0.85, 0.6555], ["O", 0.7738, 0.0672, 0.5339], ["O", 0.0976, 0.734, 0.714], ["Sc", 0.8253, 0.4233, 0.9014], ["O", 0.9808, 0.5707, 0.6685], ["O", 0.1874, 0.1001, 0.6181], ["Hf", 0.7823, 0.4899, 0.5361], ["Hf", 0.03, 0.9141, 0.719], ["O", 0.4754, 0.2614, 0.773], ["O", 0.3962, 0.8812, 0.9728], ["O", 0.5175, 0.9483, 0.5297], ["O", 0.2511, 0.7226, 0.647], ["Sc", 0.5945, 0.594, 0.7015], ["Sc", 0.3909, 0.1454, 0.8335], ["O", 0.7395, 0.6912, 0.5181], ["O", 0.6955, 0.2721, 0.7901], ["O", 0.9333, 0.8376, 0.4952], ["O", 0.6851, 0.7974, 0.894], ["Sc", 0.258, 0.9375, 0.6481], ["Sc", 0.1187, 0.3643, 0.8531], ["Hf", 0.7899, 0.3569, 0.7365], ["Hf", 0.0633, 0.7149, 0.6421], ["Hf", 0.2889, 0.7053, 0.7181], ["Hf", 0.2744, 0.5254, 0.6209], ["O", 0.1484, 0.5794, 0.9676], ["O", 0.4803, 0.1976, 0.5928], ["Hf", 0.0553, 0.7143, 0.5374], ["O", 0.3569, 0.8374, 0.4881], ["O", 0.4899, 0.5223, 0.6463], ["O", 0.474, 0.5147, 0.8668], ["O", 0.1463, 0.6508, 0.4817], ["O", 0.7197, 0.541, 0.9389], ["Hf", 0.5985, 0.637, 0.8986], ["O", 0.3518, 0.3938, 0.9721], ["O", 0.5071, 0.2787, 0.8587], ["O", 0.6608, 0.5016, 0.7597], ["O", 0.155, 0.303, 0.7122], ["O", 0.6975, 0.7382, 0.6874], ["Hf", 0.092, 0.1888, 0.7684], ["Hf", 0.0671, 0.2259, 0.6568], ["Hf", 0.359, 0.8945, 0.9026], ["O", 0.9017, 0.4965, 0.7602], ["O", 0.1454, 0.3778, 0.787], ["O", 0.9494, 0.5582, 0.5153], ["Sc", 0.4858, 0.3278, 0.5323], ["O", 0.7239, 0.0239, 0.785], ["Sc", 0.7659, 0.0703, 0.6576], ["O", 0.941, 0.7801, 0.5898], ["O", 0.2745, 0.1562, 0.7755], ["O", 0.0164, 0.0835, 0.5274], ["O", 0.2695, 0.909, 0.713], ["Sc", 0.8512, 0.4746, 0.6378], ["O", 0.5057, 0.6582, 0.9528], ["O", 0.7088, 0.194, 0.6103], ["O", 0.8086, 0.3266, 0.5045], ["O", 0.2975, 0.2181, 0.5257], ["O", 0.9067, 0.2235, 0.7633], ["O", 0.2427, 0.4897, 0.8808], ["Sc", 0.051, 0.9906, 0.5845], ["O", 0.8843, 0.3863, 0.5821], ["Sc", 0.7506, 0.7756, 0.5784], ["O", 0.4066, 0.4853, 0.7772], ["Sc", 0.298, 0.9498, 0.7794], ["O", 0.5028, 0.026, 0.8817], ["Hf", 0.5971, 0.1203, 0.7522], ["O", 0.3761, 0.4149, 0.5813], ["O", 0.6221, 0.3983, 0.5815], ["Sc", 0.7946, 0.6252, 0.801], ["Sc", 0.87, 0.205, 0.5578], ["O", 0.9927, 0.476, 0.8827], ["O", 0.365, 0.6419, 0.5709], ["O", 0.8661, 0.3743, 0.969], ["O", 0.7682, 0.2582, 0.8793], ["Hf", 0.559, 0.4134, 0.81], ["Hf", 0.3848, 0.3721, 0.9034], ["O", 0.4142, 0.9249, 0.6178], ["Sc", 0.3246, 0.6511, 0.8409], ["O", 0.462, 0.7276, 0.6988], ["Hf", 0.5335, 0.5701, 0.5825], ["O", 0.8843, 0.739, 0.8497], ["O", 0.4243, 0.2995, 0.6829], ["O", 0.4777, 0.0102, 0.7901], ["O", 0.587, 0.1925, 0.5047], ["O", 0.9315, 0.3424, 0.6836], ["O", 0.2508, 0.5214, 0.6997], ["O", 0.5158, 0.2647, 0.941], ["Sc", 0.1202, 0.0929, 0.8929], ["O", 0.2557, 0.7433, 0.898], ["Sc", 0.7439, 0.8641, 0.7384], ["Sc", 0.8307, 0.1586, 0.8247], ["O", 0.6906, 0.9462, 0.6125]]}, "definitions": "The barrier for holes is the channel's valence edge less the insulator's, and that for electrons is the insulator's conduction edge less the channel's. By our own rule, the glass's valence edge passes over one filled level for every 20 anions, which in oxides usually puts it 0.2 to 0.7 eV under the highest, and with nitrogen can put it further. Its conduction edge passes over up to as many empty levels that are spread over fewer than ten atoms.", "run_times": ["r²SCAN and HSE06 on the channel's crystal in our DFT code (8 atoms): 15 s on 16 vCPUs (AMD EPYC).", "melt, quench and vibrations of the glass with PET-MAD, 6 runs (99 atoms): 1,914 to 2,050 s each on 4 vCPUs (AMD EPYC).", "r²SCAN relaxation of the glass in our DFT code, 6 runs (99 atoms): 105 to 473 s each on 16 vCPUs (AMD EPYC, Intel Xeon).", "levels of the glass in our DFT code, once with HSE06 and twice with dielectric-dependent PBE0, 6 runs (99 atoms): 345 to 867 s each on 16 vCPUs (AMD EPYC, Intel Xeon).", "melt and quench of the insulator on the channel with PET-MAD, 10 runs (221 atoms): 519 to 1,224 s each on 16 vCPUs (AMD EPYC, Intel Xeon).", "r²SCAN relaxation of the stack in our DFT code, 10 runs (221 atoms): 170 to 660 s each on 16 vCPUs (AMD EPYC, Intel Xeon)."]}